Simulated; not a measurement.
{"subject": "Diffusion of one Ru adatom at an A step (with a square microfacet) of Pd(111)", "series": ["Adatoms at an A step (with a square microfacet) of Pd(111), in which the adatom changes", "Ru adatoms at an A step (with a square microfacet) of metals' close-packed faces, in which the substrate's metal changes"], "substrate": "The cell has Pd₈₀ and one adatom, in 10.96 × 11.30 Å at 90°, and is 24.4 Å high. It was cut from the fcc crystal (a = 3.875 Å in PBEsol), with close-packed rows along x, and its lowest 40 atoms are held. The slab is the vicinal (3 2 2) face, whose straight steps have no kinks and lie only four or five rows apart. The clean slab was relaxed in each semilocal method, also from one random shake, which found nothing lower by over 0.02 eV. No other reconstruction was tried, whatever the real face does.", "method": {"PBEsol": "Plane-wave PAW in the DFT code, with a cutoff of 420 eV (the middle of a smooth one), 3 × 3 k-points centred on Γ, Gaussian smearing of 0.15 eV extrapolated to zero, and a dipole correction. Spin is collinear, with a free moment. Each site and saddle is converged to 0.03 eV/Å on DFT's own forces, and each saddle's DFT curvature along its path is negative or nearly zero, unless a doubt says otherwise. Forces had an SCF tolerance of 1e-6 eV an atom, which is looser than the default. Each energy had the default, and the program's search for lower electronic states. In a magnetic slab that search keeps the order of the slab's moments.", "r²SCAN+rVV10": "Converged in the same way at its own lattice constant (+0.4%), with a cutoff of 450 eV. Its points began at PBEsol's, and it had no search of its own for other sites or paths.", "RPBE": "Converged in the same way at its own lattice constant (+2.7%), with a cutoff of 420 eV. Its points began at PBEsol's, and it had no search of its own for other sites or paths.", "search": "The learned potential PET-MAD-S v1.6.0 and then PET-OMat-S v1.0.0, corrected to this case's 34 PBEsol points, proposed the structures. From 19 unlike places it found 6 sites and traced 3 paths between sites, and 2 exchanges with one surface atom, of which DFT followed the lowest if it came within about 0.6 eV of the hops. Every energy here is DFT's, but which sites a saddle joins, and the stability of each point in other directions, rest on that corrected potential.", "left_out": "The energies have no zero-point or thermal part, and no spin–orbit coupling. The cell is neutral, and the surface has no defects but those named."}, "known_errors": ["Against 5 measured barriers along steps, r²SCAN+rVV10's median error is 35% (0.27 eV), and against 10 measured Ehrlich–Schwoebel barriers it is 0.15 eV (120% of their mean size), with 0.68 eV the worst. PBEsol's are 39% and 136%, and RPBE's 30% and 98%. Always guessing the median measured value would err by 18% and 0.05 eV (44%), so both miss our marks. It was noticed afterwards that one measured descent probably counts from a trap at the step's brink. Counted so, r²SCAN+rVV10's median error falls to 0.10 eV (85%), which still misses. Real steps have kinks, at which descent can be easier. On flat faces, mostly of metals, r²SCAN+rVV10's barriers have a median error of 26% against 87 measurements, which misses our mark of 20%.", "Against 26 measured adsorption energies of metal atoms, nearly all on metals, r²SCAN+rVV10's median error is 26% (0.53 eV; always guessing the measured median gives 15%), and it binds too strongly in 21. That misses our mark of 10%.", "A harder search from other starts, begun on another potential, was made for 7 random cases of this sort (1 slower one had not ended, and may do worse). It changed none of 27 barriers by over 0.03 eV, and 1 more had a value in only one of the searches. Rearranged structures are only met by chance, and it met one over 0.1 eV below the usual search's lowest in none of those cases.", "In 4 random cases at steps, one more layer with a finer k-mesh and more vacuum changed barriers by a mean of 0.02 eV (4% of their mean size) and at most 0.05 eV, and adsorption energies by a mean of 0.01 eV (1% or less of their mean size) and at most 0.01 eV. It changed one case's Ehrlich–Schwoebel barriers by more, from +0.09 to -0.06 eV by a hop, and from -0.07 to -0.16 by exchange. Wider terraces weren't tried. "], "meanings": "An adsorption energy is from the clean slab and the free atom, and is negative where the atom binds. The terrace's hop runs along the step, between the first and second rows behind the edge's own. A barrier for descending counts from the lowest site at the brink, or from the terrace's if the brink has none. An Ehrlich–Schwoebel barrier is the descent's saddle less that of the terrace's hop. In an exchange the adatom takes the place of an atom of the edge, and pushes it out to the step's foot. Exchange on the terrace and along the foot isn't covered, though on some (100) faces it is the terrace's easier move.", "doubts": ["Some of these results are doubtful; see the notes after them."], "energies_eV": {"barrier for hopping on the terrace": {"PBEsol": 0.054, "r²SCAN+rVV10": 0.083, "RPBE": 0.085}, "barrier for hopping along the step's foot": {"PBEsol": 0.727, "r²SCAN+rVV10": 0.576, "RPBE": 0.568}, "barrier for descending by a hop": {"PBEsol": 0.758, "r²SCAN+rVV10": 0.741, "RPBE": 0.648}, "Ehrlich–Schwoebel barrier, by a hop": {"PBEsol": 0.747, "r²SCAN+rVV10": 0.802, "RPBE": 0.64}, "barrier for descending by exchange": {"PBEsol": 0.007, "r²SCAN+rVV10": 0.01, "RPBE": 0.011}, "Ehrlich–Schwoebel barrier, by exchange": {"PBEsol": -0.005, "r²SCAN+rVV10": 0.071, "RPBE": 0.003}, "energy at the step's foot, from the terrace": {"PBEsol": -1.269, "r²SCAN+rVV10": -1.145, "RPBE": -0.963}, "adsorption energy at the step's foot": {"PBEsol": -5.946, "r²SCAN+rVV10": -5.322, "RPBE": -4.416}, "adsorption energy in the rearranged structure": {"PBEsol": -6.419}}, "agreement_between_methods": ["The barrier for hopping along the step's foot spans 0.159 eV among these 3 methods, or 25% of their mean size.", "The adsorption energy at the step's foot spans 1.530 eV among these 3 methods, or 29% of their mean size.", "Of descent by a hop and descent by exchange, descent by exchange is lower in PBEsol, r²SCAN+rVV10 and RPBE."], "rates_per_second": {"about": "At 25, 100, 250 and 400 °C, for crossing one copy of that saddle from the site that its barrier counts from, by transition-state theory with no tunnelling or recrossing. Every method takes PBEsol's prefactors, which treat the adatom alone, on a held slab, as a quantum harmonic oscillator. The prefactors haven't been checked against measurements, and an error of 0.1 eV in a barrier changes a rate 49-fold at 25 °C and 5.6-fold at 400 °C.", "hopping on the terrace": {"prefactor": "2.5e12, 2.5e12, 2.5e12, 2.5e12 (from vibrations of 3.2, 3.2 and 5.6 THz at the site, and 4.4 and 5.4 THz across the saddle)", "note": "The barrier is under 3 kT from 25 °C in PBEsol, and from 100 °C in r²SCAN+rVV10 and RPBE. The motion is then no longer by separate hops, and the rate is only a scale.", "PBEsol": "3.0e11, 4.6e11, 7.4e11, 9.7e11", "r²SCAN+rVV10": "9.7e10, 1.9e11, 3.9e11, 5.9e11", "RPBE": "9.0e10, 1.7e11, 3.7e11, 5.7e11", "fastest_over_slowest": "3.3, 2.6, 2, 1.7"}, "hopping along the step's foot": {"prefactor": "4.4e12, 4.3e12, 4.3e12, 4.3e12 (from vibrations of 3.9, 4.2 and 4.8 THz at the site, and 3.5 and 5.2 THz across the saddle)", "PBEsol": "2.2e0, 6.6e2, 4.3e5, 1.6e7", "r²SCAN+rVV10": "8.0e2, 7.2e4, 1.2e7, 2.1e8", "RPBE": "1.1e3, 9.3e4, 1.5e7, 2.4e8", "fastest_over_slowest": "4.9e2, 1.4e2, 34, 16"}, "descending by a hop": {"prefactor": "2.3e12, 2.3e12, 2.3e12, 2.3e12 (from vibrations of 3.1, 3.4 and 5.6 THz at the site, and 4.6 and 5.4 THz across the saddle)", "PBEsol": "3.6e-1, 1.4e2, 1.2e5, 4.9e6", "r²SCAN+rVV10": "7.0e-1, 2.3e2, 1.7e5, 6.6e6", "RPBE": "2.6e1, 4.1e3, 1.3e6, 3.3e7", "fastest_over_slowest": "72, 31, 11, 6.7"}, "descending by exchange": {"prefactor": "2.5e12, 2.5e12, 2.5e12, 2.5e12 (assumed to be that for hopping on the terrace, so these rates may be tenfold off or more)", "note": "The barrier is under 3 kT from 25 °C in PBEsol, r²SCAN+rVV10 and RPBE. The motion is then no longer by separate hops, and the rate is only a scale.", "PBEsol": "1.9e12, 2.0e12, 2.1e12, 2.2e12", "r²SCAN+rVV10": "1.7e12, 1.8e12, 2.0e12, 2.1e12", "RPBE": "1.6e12, 1.7e12, 1.9e12, 2.0e12", "fastest_over_slowest": "1.2, 1.1, 1.1, 1.1"}}, "sites_and_saddles_in_PBEsol": {"terrace site": {"nearest_neighbours_A": "3 Pd at 2.43", "distance_beyond_the_edge's_row_A": -3.06, "height_over_the_edge's_row_A": 1.86, "most_displaced_atom_of_the_slab": "Pd, by 0.13 Å", "adatom's_Bader_charge_e": 0.34, "adatom's_Hirshfeld_moment_muB": 2.74, "cell's_moment_muB": 9.16, "change_in_the_work_function_eV": -0.45, "atoms_around_the_adatom_A": "Ru 0.00 0.00 0.00; Pd -1.46 -1.15 -1.57; Pd 0.00 1.30 -2.06; Pd 1.46 -1.15 -1.57; Pd 0.00 -3.39 -1.20; Pd -2.74 1.20 -2.02; Pd 2.74 1.20 -2.02; Pd 0.00 -0.81 -3.91"}, "saddle on the terrace": {"energy_over_the_terrace_site_eV": 0.054, "nearest_neighbours_A": "2 Pd at 2.38, 1 Pd at 2.62", "distance_beyond_the_edge's_row_A": -3.55, "height_over_the_edge's_row_A": 1.78, "most_displaced_atom_of_the_slab": "Pd, by 0.30 Å", "adatom's_Bader_charge_e": 0.34, "adatom's_Hirshfeld_moment_muB": 2.59, "cell's_moment_muB": 6.23, "change_in_the_work_function_eV": -0.41, "adatom's_rough_share_of_the_motion_along_the_path": 0.81, "atoms_around_the_adatom_A": "Ru 0.00 0.00 0.00; Pd -0.63 -1.80 -1.42; Pd 1.00 0.89 -1.97; Pd -1.83 0.71 -1.74; Pd 2.13 -1.48 -1.30; Pd -0.49 3.05 -2.30; Pd -3.30 -1.59 -1.41; Pd 0.84 -1.26 -3.72; Pd 0.85 -3.93 -1.02; Pd 3.65 0.78 -1.86"}, "site at the brink": {"energy_over_the_terrace_site_eV": 0.043, "nearest_neighbours_A": "1 Pd at 2.41, 2 Pd at 2.44", "distance_beyond_the_edge's_row_A": -0.74, "height_over_the_edge's_row_A": 1.79, "most_displaced_atom_of_the_slab": "Pd, by 0.14 Å", "adatom's_Bader_charge_e": 0.3, "adatom's_Hirshfeld_moment_muB": 2.64, "cell's_moment_muB": 7.22, "change_in_the_work_function_eV": -0.41, "atoms_around_the_adatom_A": "Ru 0.00 0.00 0.00; Pd -0.01 1.30 -2.03; Pd 1.45 -1.18 -1.56; Pd -1.46 -1.18 -1.56; Pd 2.72 1.20 -1.97; Pd -2.74 1.20 -1.97; Pd -0.01 -0.87 -3.84"}, "saddle of the descent by a hop": {"energy_over_the_terrace_site_eV": 0.801, "nearest_neighbours_A": "2 Pd at 2.35", "distance_beyond_the_edge's_row_A": 0.9, "height_over_the_edge's_row_A": 1.55, "most_displaced_atom_of_the_slab": "Pd, by 0.18 Å", "adatom's_Bader_charge_e": 0.32, "adatom's_Hirshfeld_moment_muB": 2.83, "cell's_moment_muB": 6.17, "change_in_the_work_function_eV": -0.46, "adatom's_rough_share_of_the_motion_along_the_path": 0.94, "atoms_around_the_adatom_A": "Ru 0.00 0.00 0.00; Pd 1.55 0.54 -1.68; Pd -1.55 0.54 -1.68; Pd 0.00 2.79 -2.03; Pd 1.37 -1.56 -3.35; Pd -1.38 -1.56 -3.35; Pd 0.00 0.76 -3.92"}, "saddle of the descent by exchange": {"energy_over_the_terrace_site_eV": 0.049, "nearest_neighbours_A": "2 Pd at 2.40, 1 Pd at 2.50", "distance_beyond_the_edge's_row_A": -0.81, "height_over_the_edge's_row_A": 1.76, "most_displaced_atom_of_the_slab": "Pd, by 0.27 Å", "adatom's_Bader_charge_e": 0.3, "adatom's_Hirshfeld_moment_muB": 2.61, "cell's_moment_muB": 6.9, "change_in_the_work_function_eV": -0.4, "adatom's_rough_share_of_the_motion_along_the_path": 0.6, "atoms_around_the_adatom_A": "Ru 0.00 0.00 0.00; Pd 0.31 1.26 -2.01; Pd -1.25 -1.37 -1.53; Pd 1.65 -1.15 -1.48; Pd -2.42 1.10 -1.89; Pd 3.02 1.17 -1.94; Pd 0.25 -0.93 -3.79"}, "site at the step's foot": {"energy_over_the_terrace_site_eV": -1.269, "nearest_neighbours_A": "2 Pd at 2.49, 2 Pd at 2.55, 1 Pd at 2.61", "distance_beyond_the_edge's_row_A": 2.21, "height_over_the_edge's_row_A": -0.18, "most_displaced_atom_of_the_slab": "Pd, by 0.13 Å", "adatom's_Bader_charge_e": 0.35, "adatom's_Hirshfeld_moment_muB": 2.28, "cell's_moment_muB": 5.93, "change_in_the_work_function_eV": -0.14, "atoms_around_the_adatom_A": "Ru 0.00 0.00 0.00; Pd -1.46 0.08 -2.01; Pd 1.47 0.08 -2.01; Pd -1.38 2.13 -0.20; Pd 1.38 2.13 -0.20; Pd 0.00 -2.20 -1.41; Pd 0.00 2.41 -2.53; Pd -2.75 -2.24 -1.51; Pd 2.75 -2.24 -1.51"}, "saddle along the step's foot": {"energy_over_the_terrace_site_eV": -0.542, "nearest_neighbours_A": "1 Pd at 2.40, 2 Pd at 2.58, 1 Pd at 2.59", "distance_beyond_the_edge's_row_A": 2.83, "height_over_the_edge's_row_A": -0.24, "most_displaced_atom_of_the_slab": "Pd, by 0.30 Å", "adatom's_Bader_charge_e": 0.37, "adatom's_Hirshfeld_moment_muB": 2.63, "cell's_moment_muB": 8.91, "change_in_the_work_function_eV": -0.19, "adatom's_rough_share_of_the_motion_along_the_path": 0.82, "atoms_around_the_adatom_A": "Ru 0.00 0.00 0.00; Pd 0.00 0.74 -2.28; Pd 1.37 -1.62 -1.47; Pd -1.37 -1.62 -1.47; Pd 0.00 2.58 -0.28; Pd 2.74 0.68 -1.97; Pd -2.74 0.68 -1.97; Pd 2.74 2.75 -0.29; Pd -2.74 2.75 -0.29; Pd 0.00 -3.96 -1.12; Pd 0.00 -1.30 -3.96"}, "rearranged structure": {"energy_over_the_terrace_site_eV": -1.742, "nearest_neighbours_A": "1 Pd at 2.54, 1 Pd at 2.55, 1 Pd at 2.57, 2 Pd at 2.62, 1 Pd at 2.64, 1 Pd at 2.67, 1 Pd at 2.70", "distance_beyond_the_edge's_row_A": -0.04, "height_over_the_edge's_row_A": -0.15, "most_displaced_atom_of_the_slab": "Pd, by 2.53 Å, with its neighbours 1 Ru at 2.55, 1 Pd at 2.58, 2 Pd at 2.67, 1 Pd at 2.79 Å", "adatom's_Bader_charge_e": 0.32, "adatom's_Hirshfeld_moment_muB": 1.31, "cell's_moment_muB": 3.56, "change_in_the_work_function_eV": -0.11, "atoms_around_the_adatom_A": "Ru 0.00 0.00 0.00; Pd -1.36 0.22 -2.13; Pd -1.19 -2.18 0.62; Pd 1.41 0.23 -2.13; Pd -1.32 2.25 -0.20; Pd 1.36 2.23 -0.20; Pd 0.13 -2.10 -1.60; Pd 2.67 -0.07 0.18; Pd -2.69 -0.01 0.20; Pd 0.02 2.57 -2.57; Pd -2.74 -2.12 -1.54; Pd 2.81 -2.14 -1.51"}}, "clean_surface": {"work_function_eV": {"PBEsol": 5.22, "r²SCAN+rVV10": 5.1, "RPBE": 4.89}, "largest_Hirshfeld_moment_of_an_atom_muB": {"PBEsol": 0.0, "r²SCAN+rVV10": 0.48, "RPBE": 0.37}}, "free_atom": {"moment_muB": {"PBEsol": 4.0, "r²SCAN+rVV10": 4.0, "RPBE": 4.0}}, "notes_on_the_results": {"doubts": ["The search met a structure in which the atom has gone beneath the surface, or displaced or reacted with its atoms, and which is 0.47 eV lower in PBEsol. So any barriers are those of a metastable adatom. In PBEsol that structure is the exchange's end.", "The clean slab is magnetic in r²SCAN+rVV10 (up to 0.48 μB on an atom) and RPBE (up to 0.37 μB on an atom), but not in PBEsol. That magnetism may be an error of the functional, which its values then carry."]}, "run_times": ["r²SCAN+rVV10 relaxation of a bulk metal in the DFT code (1 atoms): 9 s on 8 vCPUs (AMD EPYC).", "r²SCAN+rVV10 relaxation of a clean slab (80 atoms): 2,208 s on 16 vCPUs (AMD EPYC).", "PBEsol relaxation of a bulk metal in the DFT code (1 atoms): 7 s on 8 vCPUs (AMD EPYC).", "PBEsol relaxation of a clean slab, 2 runs (80 atoms): 190 to 697 s each on 16 vCPUs (Intel Xeon).", "search for sites and paths on the learned potential PET-MAD-S v1.6.0 (81 atoms): 310 s on 8 vCPUs (AMD EPYC).", "PBEsol single points that steer the search in the DFT code, 7 runs (81 atoms): 355 to 685 s each on 16 vCPUs (AMD EPYC 9755, Intel Xeon).", "search for sites and paths on the learned potential PET-OMat-S v1.0.0, corrected to the DFT points so far, 4 runs (81 atoms): 137 to 192 s each on 8 vCPUs (AMD EPYC, Intel Xeon).", "PBEsol points that settle a minimum, and its search for lower states, in the DFT code, 5 runs (81 atoms): 470 to 2,074 s each on 16 vCPUs (AMD EPYC, Intel Xeon).", "PBEsol points that settle a saddle, and its search for lower states, in the DFT code, 4 runs (81 atoms): 734 to 1,668 s each on 16 vCPUs (Intel Xeon).", "PBEsol single point of a clean slab, with the search for lower states, in the DFT code (80 atoms): 1,566 s on 16 vCPUs (Intel Xeon).", "PBEsol states of a free atom in the DFT code (1 atoms): 14 s on 8 vCPUs (AMD EPYC).", "PBEsol single points for the adatom's vibrations in the DFT code, 6 runs (81 atoms): 547 to 1,332 s each on 16 vCPUs (AMD EPYC, Intel Xeon).", "r²SCAN+rVV10 single point of a clean slab, with the search for lower states, in the DFT code (80 atoms): 817 s on 16 vCPUs (Intel Xeon 6975P-C).", "r²SCAN+rVV10 states of a free atom in the DFT code (1 atoms): 40 s on 8 vCPUs (AMD EPYC).", "r²SCAN+rVV10 points that settle a saddle, and its search for lower states, in the DFT code, 4 runs (81 atoms): 882 to 1,248 s each on 16 vCPUs (AMD EPYC, Intel Xeon).", "r²SCAN+rVV10 points that settle a minimum, and its search for lower states, in the DFT code, 3 runs (81 atoms): 1,037 to 1,139 s each on 16 vCPUs (Intel Xeon).", "RPBE relaxation of a bulk metal in the DFT code (1 atoms): 12 s on 8 vCPUs (AMD EPYC).", "RPBE relaxation of a clean slab, 2 runs (80 atoms): 157 to 721 s each on 16 vCPUs (AMD EPYC 9755).", "RPBE single point of a clean slab, with the search for lower states, in the DFT code (80 atoms): 716 s on 16 vCPUs (AMD EPYC 9755).", "RPBE states of a free atom in the DFT code (1 atoms): 16 s on 8 vCPUs (AMD EPYC).", "RPBE points that settle a saddle, and its search for lower states, in the DFT code, 4 runs (81 atoms): 756 to 1,440 s each on 16 vCPUs (AMD EPYC, Intel Xeon).", "RPBE points that settle a minimum, and its search for lower states, in the DFT code, 3 runs (81 atoms): 729 to 1,740 s each on 16 vCPUs (Intel Xeon)."]}